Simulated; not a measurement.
{"formula": "Zr8Fe2Ni", "space_group": "C2/m", "property": "Bader charges", "method": {"name": "r²SCAN, with Bader's analysis of the density", "program": "our DFT code", "known_error": "In our tests on over 100 crystals, our DFT code's and VASP's mean charges of an element differed by 0.01 e in the median, and by about 0.3 e at most, in perchlorates, where our DFT code's match a calculation with all the electrons."}, "notes": ["Sites are numbered by element in the order of the structure's list, and are given only where an element's atoms differ by 0.05 e or more.", "A Bader charge is not an oxidation state: in a salt it's usually smaller, and in an alloy it also counts how the atoms share the space.", "Our own script averages the atoms' charges, and gives any maximum of the density on a bond between two like atoms of a non-metal or metalloid to those atoms.", "Electrons between the atoms, as in an electride, count as an atom's unless the density has a maximum there.", "The remaining notes are on the crystal's structure and ground state.", "r²SCAN puts the magnetic metals Cr, Fe and Co too low in energy beside many of their compounds, so one that has been made can seem unstable, most of all where that element is among its competing phases.", "r²SCAN can give a metal moments that are too large, or that the real one lacks, and can choose the wrong order."], "values": {"mean_charges_e": {"Zr": 0.76, "Fe": -2.05, "Ni": -1.95}, "charges_of_unlike_sites_e": {"Zr1": 0.72, "Zr2": 0.9, "Zr3": 0.61, "Zr4": 0.81}, "mean_basin_volumes_Å3": {"Zr": 18.4, "Fe": 22.1, "Ni": 23.6}, "electrons_outside_the_atoms_per_formula_unit": 0.04}, "structure": {"cell": {"a": 16.508, "b": 4.68, "c": 5.96, "beta": 110.76}, "sites": [["Zr", "4i", 0.0924, 0, 0.4713], ["Zr", "4i", 0.1765, 0, 0.0126], ["Zr", "4i", 0.2993, 0, 0.6583], ["Zr", "4i", 0.4691, 0, 0.2186], ["Fe", "4i", 0.3358, 0, 0.2651], ["Ni", "2a", 0, 0, 0]], "relaxed_in": "r²SCAN", "starting_structure": "a calculated one from the Alexandria database"}, "ground_state": {"method": "r²SCAN", "program": "our DFT code", "energy_above_hull_meV_per_atom": 135, "magnetic_order": "antiferromagnetic"}, "notes_on_the_results": {"notes": ["The density has maxima away from the nuclei, whose 0.04 electrons per formula unit belong to no atom."]}, "run_times": {"this_property": ["Our DFT code, r²SCAN single point with Bader charges, 2 runs (22 atoms, 240 k-points, spin-polarised): 3.1 to 8.1 min each on 16 vCPUs (AMD EPYC)."]}}